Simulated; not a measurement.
{"material": "Hf0.5Zr0.5O2 with Sc on 6.25% of the cation sites and compensating vacancies on 1.56% of the O sites, as a (001) film at -2% biaxial strain", "series": ["Hf0.5Zr0.5O2 with 2 X on cation sites and 1 anion vacancy, in a cell of 32 formula units, as a (001) film at -2% strain: the element X changes", "Hf0.5Zr0.5O2 with 2 Sc on cation sites and 1 anion vacancy, in a cell of 32 formula units, as a (001) film: the strain changes", "Fluorite oxides with 2 Sc on cation sites and 1 anion vacancy, in a cell of 32 formula units, as a (001) film at -2% strain: the host changes", "Hf0.5Zr0.5O2 with 2n Sc on cation sites and n anion vacancies, in a cell of 32 formula units, as a (001) film at -2% strain: the number n changes"], "method": "Plane-wave PAW DFT in our DFT code, with static nuclei, in a neutral periodic cell of 32 formula units, Hf15Zr15Sc2O63. Structures were searched with the learned potential PET-MAD, which also proposed the steps, and relaxed on r²SCAN+rVV10's forces at the k-point (¼, ¼, ¼). Values in r²SCAN, PBEsol and LDA are each relaxed again in that functional, on its own lattice, and HSE06's are single points on the r²SCAN+rVV10 structures. Energies, gaps and charges are taken on four k-points that include Γ, after a search for lower electronic states, which also tries spin in the main method, and in the others if the gap is narrow. A gap is between the last filled and the first empty level there, a defect's included. The smooth cutoff is centred at 570 eV, or 510 eV in HSE06. The film is a bulk cell with no surfaces, whose plane is held at this strain from the same composition's stress-free polar phase (positive is tensile). It can stretch and shear out of that plane. The polar phase's long axis is a, its polar and spacer layers alternate along b, and its polar axis is c. Space groups are those of the pure oxides. The starting state was tested for a plateau by relaxing its atoms further, towards 0.001 eV/Å, and then its cell if they moved, and any fall of over 0.5 meV per formula unit was kept. The reversed states and any minimum on a route weren't tested so. The cations are in one fixed quasi-random arrangement. Coordinations are Hoppe's effective ones, with their weighted bond lengths. The dopants' and vacancies' sites aren't searched again in the reversed state, so it can differ in energy. Uniform reversal is a climbing elastic band on which the rows of anions along c are held in step, as is the ions' net shift along a and b. The atoms are otherwise free. A barrier is its top over the starting state. That top wasn't tested for a second unstable direction, so a lower way may lie beside it. The polarisation is half the charge that a reversal moves along c, by Berry phases. Those phases, and the images' and the reversed state's energies, are at (¼, ¼, ¼). The steepest slope is the field along c at which the band's own path would run downhill throughout. Nothing is relaxed in a field, so it only estimates the intrinsic coercive field. Real films switch by nuclei and moving walls, at lower fields. The free path holds no atoms, and its barrier depends on the cell's size. It was searched with PET-MAD, on which its way between the saddles rests. The other methods have only the saddle that is highest in the main one.", "known_errors": ["The checks against measurements give mean differences, for r²SCAN+rVV10 unless another method is named. Our marks were set beforehand. A value's is in brackets, and changes between compositions or stresses have to be within 50% of their size, with 80% going the right way.", "The polarisation by the tetragonal route, against spontaneous ones inferred from Y-doped HfO2 films: 12% off on 3 values (mark 20%). This met our marks.", "That polarisation, against √3 times the remanent one of (111) HfO2 films with Ce, Y or Zr: 2.1 times as large on 5 values (mark 20%); the changes are 46% off; 2 of 2 go the right way. This missed our marks. A remanent value counts only the part of a film that is polar and switches.", "The steepest slope of a uniform reversal's energy against its polarisation, on the route where it's least, against the coercive fields along c of (111) HfO2 films with Ce, Y or Zr: 7.7 times as large on 5 values (mark 50%). This missed our marks. Films switch by nuclei and moving walls.", "Barriers have no measured values. Other dopants weren't checked, nor the effects of vacancies or strain.", "VASP's r²SCAN+rVV10 differs by 4% on 22 barriers (of 74 meV per formula unit on average).", "In undoped crystals, on 24 barriers (of 106 meV per formula unit on average), the differences from the RPA are 5% for r²SCAN+rVV10, 7% for r²SCAN, 5% for PBEsol, 9% for LDA and 12% for HSE06.", "The free path is searched twice, the second time harder, and the lower sound one is kept. ", "Our DFT code warns that the Berry phases' mesh is coarse, but 2×2×4 k-points changed 15 polarisations by 0.3% at most.", "Another quasi-random arrangement of the dopants changed 48 uniform barriers by 11% on average, and 37 meV per formula unit at most."], "doubts": ["Some of these results are doubtful; see the notes after them."], "starting_state": {"r²SCAN+rVV10": {"a_b_c_A": [5.136, 4.939, 5.142], "angles_deg": [89.8, 89.8, 90.0], "volume_per_cation_site_A3": 32.61, "by_element": {"Sc": {"coordination": 6.3, "bond_A": 2.119, "bader_charge_e": 2.11}, "Hf": {"coordination": 6.8, "bond_A": 2.113, "bader_charge_e": 2.72}, "Zr": {"coordination": 6.7, "bond_A": 2.126, "bader_charge_e": 2.68}, "O": {"coordination": 3.4, "bond_A": 2.118, "bader_charge_e": -1.35}}, "mean_anion_shifts_from_fluorite_A": {"tetragonal_along_a": 0.328, "polar_along_c": 0.285, "antipolar_along_c": 0.283}, "mean_stress_in_the_plane_GPa": -9.9}, "gap_eV": {"r²SCAN+rVV10": 3.88, "HSE06": 5.03}}, "uniform_reversal": {"by the tetragonal structure": {"motion": "The threefold oxygens go back through their fluorite sites, and the same layers end polar.", "barrier_meV_per_formula_unit": {"r²SCAN+rVV10": 47.7, "r²SCAN": 48.7, "PBEsol": 44.4, "LDA": 39.1, "HSE06": 44.2}, "polarisation_uC_per_cm2": {"r²SCAN+rVV10": 55.8, "r²SCAN": 54.6, "PBEsol": 56.3, "LDA": 57.4}, "steepest_slope_as_a_field_there_and_back_MV_per_cm": {"r²SCAN+rVV10": [11.7, 11.2], "r²SCAN": [11.7, 11.3], "PBEsol": [11.0, 10.6], "LDA": [10.5, 10.2]}, "reversed_state's_energy_meV_per_formula_unit": {"r²SCAN+rVV10": 6.7, "r²SCAN": 6.8, "PBEsol": 6.1, "LDA": 6.2}, "r²SCAN+rVV10": {"tetragonal_minimum": "yes", "anions'_mean_travel_against_the_cations_A": 0.568, "effective_charge_of_an_anion_over_that_travel_e": -2.03, "images": {"charge_switched_uC_per_cm2": [0.0, 6.9, 14.1, 21.6, 29.3, 41.2, 54.4, 69.5, 83.3, 90.0, 97.4, 104.7, 111.7], "energy_meV_per_formula_unit": [0.0, 7.3, 23.8, 38.6, 43.6, 34.4, 24.9, 36.3, 47.5, 43.8, 30.7, 14.4, 6.7], "largest_force_left_eV_per_A": 0.04}}, "top": {"r²SCAN+rVV10": {"a_b_c_A": [5.136, 4.939, 5.134], "angles_deg": [90.5, 90.4, 90.0], "volume_per_cation_site_A3": 32.55, "by_element": {"Sc": {"coordination": 6.3, "bond_A": 2.119, "bader_charge_e": 2.12}, "Hf": {"coordination": 6.6, "bond_A": 2.114, "bader_charge_e": 2.73}, "Zr": {"coordination": 6.5, "bond_A": 2.126, "bader_charge_e": 2.69}, "O": {"coordination": 3.3, "bond_A": 2.12, "bader_charge_e": -1.36}}, "mean_anion_shifts_from_fluorite_A": {"tetragonal_along_a": 0.264, "polar_along_c": -0.13, "antipolar_along_c": -0.102}, "mean_stress_in_the_plane_GPa": -9.9}, "gap_eV": {"r²SCAN+rVV10": 4.35, "HSE06": 5.49}}}, "with the layers changing roles": {"motion": "The spacer layers turn polar as the polar ones turn into spacers. Halfway is the Pbcn structure, or the tetragonal one where the antipolar shift vanishes.", "barrier_meV_per_formula_unit": {"r²SCAN+rVV10": 57.1, "r²SCAN": 57.1, "PBEsol": 52.9, "LDA": 49.0, "HSE06": 52.6}, "polarisation_uC_per_cm2": {"r²SCAN+rVV10": 55.6, "r²SCAN": 54.3, "PBEsol": 55.9, "LDA": 57.1}, "steepest_slope_as_a_field_there_and_back_MV_per_cm": {"r²SCAN+rVV10": [11.7, 11.1], "r²SCAN": [11.8, 11.0], "PBEsol": [11.4, 10.2], "LDA": [10.2, 9.6]}, "reversed_state's_energy_meV_per_formula_unit": {"r²SCAN+rVV10": 18.5, "r²SCAN": 18.1, "PBEsol": 18.5, "LDA": 19.6}, "antipolar_shift_near_halfway_A": {"r²SCAN+rVV10": 0.01, "r²SCAN": 0.0, "PBEsol": 0.0, "LDA": 0.01}, "r²SCAN+rVV10": {"anions'_mean_travel_against_the_cations_A": 0.565, "effective_charge_of_an_anion_over_that_travel_e": -2.04, "images": {"charge_switched_uC_per_cm2": [0.0, 9.0, 16.5, 23.1, 32.1, 41.8, 49.8, 57.2, 66.4, 76.0, 85.2, 99.4, 111.2], "energy_meV_per_formula_unit": [0.0, 11.5, 29.3, 40.8, 43.8, 35.4, 28.2, 26.9, 35.4, 49.9, 57.0, 37.4, 18.5], "largest_force_left_eV_per_A": 0.04}}, "top": {"r²SCAN+rVV10": {"a_b_c_A": [5.136, 4.939, 5.136], "angles_deg": [90.4, 90.5, 90.0], "volume_per_cation_site_A3": 32.57, "by_element": {"Sc": {"coordination": 6.1, "bond_A": 2.114, "bader_charge_e": 2.11}, "Hf": {"coordination": 6.5, "bond_A": 2.109, "bader_charge_e": 2.73}, "Zr": {"coordination": 6.6, "bond_A": 2.126, "bader_charge_e": 2.69}, "O": {"coordination": 3.3, "bond_A": 2.118, "bader_charge_e": -1.36}}, "mean_anion_shifts_from_fluorite_A": {"tetragonal_along_a": 0.269, "polar_along_c": -0.138, "antipolar_along_c": 0.115}, "mean_stress_in_the_plane_GPa": -10.4}, "gap_eV": {"r²SCAN+rVV10": 4.28, "HSE06": 5.41}}}, "across the cation planes": {"motion": "The threefold oxygens go on through a plane of cations, by the Pbcm structure. That moves charge the opposite way to the other two routes.", "barrier_meV_per_formula_unit": {"r²SCAN+rVV10": 133.3, "r²SCAN": 143.0, "PBEsol": 130.9, "LDA": 130.2, "HSE06": 155.1}, "polarisation_uC_per_cm2": {"r²SCAN+rVV10": 65.9, "r²SCAN": 66.5, "PBEsol": 65.8, "LDA": 66.7}, "steepest_slope_as_a_field_there_and_back_MV_per_cm": {"r²SCAN+rVV10": [18.5, 18.7], "r²SCAN": [18.9, 19.6], "PBEsol": [19.1, 19.6], "LDA": [20.4, 20.1]}, "reversed_state's_energy_meV_per_formula_unit": {"r²SCAN+rVV10": 2.5, "r²SCAN": 2.4, "PBEsol": 2.2, "LDA": 2.2}, "r²SCAN+rVV10": {"anions'_mean_travel_against_the_cations_A": 0.694, "effective_charge_of_an_anion_over_that_travel_e": -1.96, "images": {"charge_switched_uC_per_cm2": [0.0, 8.3, 19.3, 31.8, 44.5, 58.0, 76.8, 96.4, 111.7, 123.6, 131.7], "energy_meV_per_formula_unit": [0.0, 10.3, 46.8, 91.1, 121.8, 133.1, 129.2, 102.8, 48.4, 11.8, 2.5], "largest_force_left_eV_per_A": 0.07}}, "top": {"r²SCAN+rVV10": {"a_b_c_A": [5.136, 4.939, 5.115], "angles_deg": [89.8, 89.9, 90.0], "volume_per_cation_site_A3": 32.44, "by_element": {"Sc": {"coordination": 5.5, "bond_A": 2.089, "bader_charge_e": 2.1}, "Hf": {"coordination": 6.3, "bond_A": 2.109, "bader_charge_e": 2.71}, "Zr": {"coordination": 6.4, "bond_A": 2.126, "bader_charge_e": 2.67}, "O": {"coordination": 3.2, "bond_A": 2.108, "bader_charge_e": -1.35}}, "mean_anion_shifts_from_fluorite_A": {"tetragonal_along_a": 0.376, "polar_along_c": 0.59, "antipolar_along_c": 0.595}, "mean_stress_in_the_plane_GPa": -5.3}, "gap_eV": {"r²SCAN+rVV10": 3.66, "HSE06": 4.81}}}}, "easiest_uniform_route": {"r²SCAN+rVV10": "by the tetragonal structure", "r²SCAN": "by the tetragonal structure", "PBEsol": "by the tetragonal structure", "LDA": "by the tetragonal structure", "HSE06": "by the tetragonal structure"}, "lowest_free_path_found": {"search": "PET-MAD relaxed 14 paths, towards 3 reversed states. The one that was kept, by its r²SCAN+rVV10 top, began as the route across the cation planes, taken by single rows of oxygen. It has 7 high summits in PET-MAD, of which r²SCAN+rVV10 refined 1.", "barrier_meV_per_formula_unit": {"r²SCAN+rVV10": 29.2, "r²SCAN": 28.3, "PBEsol": 26.9, "LDA": 30.6, "HSE06": 30.7}, "PET-MAD": {"deepest_well_on_the_way_under_both_polar_states_meV_per_formula_unit": 43}, "r²SCAN+rVV10": {"barrier_eV_per_cell": 0.93, "barrier_over_the_lowest_uniform_one": 0.61, "rows_of_oxygen_at_the_top": {"under a fifth of the way": 0, "on their way": 3, "over four fifths of the way": 5}}, "top": {"r²SCAN+rVV10": {"a_b_c_A": [5.136, 4.939, 5.167], "angles_deg": [92.5, 90.1, 90.0], "volume_per_cation_site_A3": 32.74, "by_element": {"Sc": {"coordination": 6.3, "bond_A": 2.12, "bader_charge_e": 2.11}, "Hf": {"coordination": 6.5, "bond_A": 2.105, "bader_charge_e": 2.71}, "Zr": {"coordination": 6.6, "bond_A": 2.125, "bader_charge_e": 2.68}, "O": {"coordination": 3.4, "bond_A": 2.112, "bader_charge_e": -1.35}}, "mean_anion_shifts_from_fluorite_A": {"tetragonal_along_a": 0.297, "polar_along_c": 0.867, "antipolar_along_c": 0.863}, "mean_stress_in_the_plane_GPa": -9.2}, "gap_eV": {"r²SCAN+rVV10": 4.05, "HSE06": 5.23}}}, "changes": {"from": "Hf0.5Zr0.5O2 with Sc on 6.25% of the cation sites and compensating vacancies on 1.56% of the O sites, as a (001) film at 0% biaxial strain", "the barrier to uniform reversal by the tetragonal structure, in meV per formula unit": {"r²SCAN+rVV10": -1.2, "r²SCAN": -1.8, "PBEsol": -2.9, "LDA": -5.3, "HSE06": -3.1, "methods_agree_on_the_sign": "too close to tell"}, "the barrier to uniform reversal with the layers changing roles, in meV per formula unit": {"r²SCAN+rVV10": 3.0, "LDA": -1.5, "HSE06": 1.8, "methods_agree_on_the_sign": "too close to tell among these, but there is no value in r²SCAN and PBEsol", "note": "The other case's record lists a doubt on this."}, "the barrier to uniform reversal across the cation planes, in meV per formula unit": {"r²SCAN+rVV10": -18.4, "r²SCAN": -19.4, "PBEsol": -21.6, "LDA": -20.0, "HSE06": -24.5, "methods_agree_on_the_sign": "yes"}, "the barrier on the lowest free path found, in meV per formula unit": {"r²SCAN+rVV10": -3.7, "r²SCAN": -4.2, "PBEsol": -3.0, "LDA": -2.0, "HSE06": -3.6, "methods_agree_on_the_sign": "too close to tell", "note": "The other case's record lists a doubt on this."}, "the polarisation that reverses by the tetragonal structure, in μC/cm²": {"r²SCAN+rVV10": 5.7, "r²SCAN": 6.2, "PBEsol": 5.6, "LDA": 4.8, "methods_agree_on_the_sign": "yes"}, "the polarisation that reverses across the cation planes, in μC/cm²": {"r²SCAN+rVV10": -1.0, "r²SCAN": -1.4, "PBEsol": -0.8, "LDA": 0.1, "methods_agree_on_the_sign": "too close to tell"}}, "r²SCAN+rVV10_structure_at_the_top_by_the_tetragonal_structure": {"cell_A": [[10.272, 0.0, 0.0], [0.0, 9.878, 0.0], [-0.074, -0.081, 10.266]], "fractional_positions": {"Sc": "0.9882 0.0071 0.0321; 0.2499 0.5141 0.2885", "Hf": "0.9917 0.0071 0.5280; 0.0047 0.2469 0.7789; 0.9932 0.5026 0.5249; 0.0117 0.7518 0.2730; 0.2371 0.2468 0.5280; 0.2381 0.7419 0.5289; 0.5112 0.2436 0.2835; 0.5028 0.2489 0.7783; 0.5093 0.5106 0.0145; 0.4912 0.5037 0.5215; 0.5059 0.7423 0.2740; 0.7605 0.0068 0.7789; 0.7378 0.2455 0.0308; 0.7400 0.2440 0.5318; 0.7447 0.7534 0.0277", "Zr": "0.0131 0.2502 0.2739; 0.9946 0.5069 0.0310; 0.0073 0.7493 0.7803; 0.2560 0.0045 0.2754; 0.2540 0.9968 0.7711; 0.2342 0.2328 0.0128; 0.2572 0.5043 0.7783; 0.2427 0.7438 0.0293; 0.4935 0.0046 0.0254; 0.4909 0.0050 0.5269; 0.5070 0.7518 0.7701; 0.7619 0.0054 0.2796; 0.7580 0.5045 0.2781; 0.7608 0.5081 0.7757; 0.7447 0.7473 0.5248", "O": "0.1391 0.1176 0.1481; 0.1072 0.1163 0.3976; 0.1395 0.1145 0.6469; 0.1062 0.1129 0.8982; 0.1161 0.3694 0.1307; 0.1585 0.3661 0.3879; 0.0840 0.3570 0.6284; 0.1574 0.3563 0.8722; 0.1416 0.6212 0.1524; 0.1053 0.6211 0.4017; 0.1422 0.6116 0.6492; 0.1095 0.6116 0.8999; 0.0933 0.8648 0.1300; 0.1663 0.8618 0.3807; 0.0904 0.8617 0.6296; 0.1665 0.8516 0.8752; 0.3873 0.1543 0.1442; 0.3580 0.1396 0.4002; 0.3899 0.1336 0.6505; 0.3558 0.1257 0.8939; 0.4096 0.3960 0.3634; 0.3404 0.3863 0.6321; 0.3986 0.3759 0.9065; 0.3923 0.6068 0.1500; 0.3597 0.6435 0.4034; 0.3918 0.6299 0.6501; 0.3638 0.6303 0.9002; 0.3429 0.8895 0.1280; 0.4184 0.8981 0.3684; 0.3435 0.8843 0.6261; 0.4114 0.8878 0.8775; 0.6388 0.1144 0.1518; 0.6111 0.1128 0.4036; 0.6397 0.1183 0.6553; 0.6042 0.1256 0.9021; 0.5775 0.3611 0.1318; 0.6619 0.3577 0.3816; 0.5846 0.3599 0.6303; 0.6533 0.3739 0.8870; 0.6471 0.6161 0.1429; 0.6056 0.6110 0.3933; 0.6422 0.6143 0.6421; 0.6128 0.6261 0.8924; 0.5856 0.8557 0.1257; 0.6634 0.8539 0.3726; 0.5925 0.8630 0.6281; 0.6601 0.8721 0.8848; 0.8870 0.1418 0.1505; 0.8595 0.1381 0.4026; 0.8903 0.1370 0.6486; 0.8524 0.1455 0.8967; 0.8422 0.3916 0.1263; 0.9121 0.3930 0.3741; 0.8365 0.3927 0.6259; 0.9119 0.3961 0.8766; 0.8935 0.6376 0.1507; 0.8577 0.6349 0.3994; 0.8941 0.6356 0.6493; 0.8598 0.6404 0.9014; 0.8409 0.8919 0.1311; 0.9141 0.8916 0.3796; 0.8392 0.8945 0.6267; 0.9126 0.8971 0.8750"}}, "notes_on_the_results": {"doubts": ["In PET-MAD the free path passes through a structure 43 meV per formula unit below both polar states. The barrier that is given counts from the start, and the climb out of that structure is larger."]}, "run_times": ["tighter r²SCAN+rVV10 relaxations of the phases in our DFT code, 7 runs (95 atoms): 60 to 369 s each on 8 vCPUs (AMD EPYC, Intel Xeon).", "one route's r²SCAN+rVV10 relaxations and elastic bands in our DFT code, with starts and steps from PET-MAD, 3 runs (95 atoms): 636 to 1,340 s each on 8 vCPUs (AMD EPYC, Intel Xeon).", "a search for paths with PET-MAD, and its r²SCAN+rVV10 saddles in our DFT code, 2 runs (95 atoms): 1,257 to 2,151 s each on 16 vCPUs (Intel Xeon).", "r²SCAN+rVV10 single points in our DFT code, with a search for lower electronic states and Bader charges (95 atoms): 4,593 s on 8 vCPUs (Intel Xeon).", "the phases, bands and saddle relaxed again in r²SCAN, in our DFT code, with steps from PET-MAD (95 atoms): 1,415 s on 8 vCPUs (AMD EPYC).", "tighter r²SCAN relaxations of the phases in our DFT code (95 atoms): 843 s on 8 vCPUs (AMD EPYC).", "r²SCAN single points in our DFT code, with a search for lower electronic states (95 atoms): 2,541 s on 8 vCPUs (Intel Xeon).", "the phases, bands and saddle relaxed again in PBEsol, in our DFT code, with steps from PET-MAD (95 atoms): 3,203 s on 8 vCPUs (Intel Xeon).", "tighter PBEsol relaxations of the phases in our DFT code (95 atoms): 300 s on 8 vCPUs (AMD EPYC).", "PBEsol single points in our DFT code, with a search for lower electronic states (95 atoms): 222 s on 8 vCPUs (Intel Xeon).", "the phases, bands and saddle relaxed again in LDA, in our DFT code, with steps from PET-MAD (95 atoms): 1,343 s on 8 vCPUs (AMD EPYC).", "tighter LDA relaxations of the phases in our DFT code (95 atoms): 146 s on 8 vCPUs (AMD EPYC).", "LDA single points in our DFT code, with a search for lower electronic states (95 atoms): 188 s on 8 vCPUs (AMD EPYC).", "HSE06 single points in our DFT code, with a search for lower electronic states (95 atoms): 5,904 s on 16 vCPUs (AMD EPYC 9755).", "r²SCAN+rVV10 single points in our DFT code, with a search for lower electronic states and Berry phases (95 atoms): 889 s on 16 vCPUs (AMD EPYC).", "r²SCAN single points in our DFT code, with a search for lower electronic states and Berry phases (95 atoms): 2,163 s on 8 vCPUs (Intel Xeon).", "PBEsol single points in our DFT code, with a search for lower electronic states and Berry phases (95 atoms): 694 s on 8 vCPUs (Intel Xeon).", "LDA single points in our DFT code, with a search for lower electronic states and Berry phases (95 atoms): 1,478 s on 8 vCPUs (Intel Xeon)."]}